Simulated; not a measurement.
{"material": "amorphous SiO₂/largely crystalline HfO₂ with an oxide layer of 75% Ac and 25% Ce", "family": "dipole layers between amorphous silica and largely crystalline hafnia", "design": {"dopant": "Ac", "codopant": "Ce", "share": 25}, "added_cations_1e14_per_cm2": {"Ac": 5.44, "Ce": 1.81}, "method": "Learned potentials made this structure. NEP89 quenched the two films, and PET-MAD relaxed them, and then, with every mass set to 25 u, melted the middle of the stack at 5000 K, held it at 3200 K for 4.5 ps, cooled it to 1400 K in 9 ps and then to 100 K, and relaxed it. r²SCAN at 500 eV (PAW, Γ point, dipole correction) then relaxed it for up to 12 steps, towards 0.12 eV/Å. Atoms tagged 0 stayed where the potentials put them, and those tagged 2 moved as one body. The undoped stacks' and crystalline oxides' values were calculated beforehand in the DFT code, with the same PAW files. A threshold shift is the vacuum step of a blank, which is the same stack with a layer of HfO₂, less this stack's.", "check_against_measurements": "This method missed its check: for six elements, differences between mean shifts were 0.32 V off, where 0.25 was allowed and predicting no change gives 0.44. That supports a large change's direction, and not its size. The other quantities are unchecked. No measured shift was compared for Ac. No measured shift was compared for Ce.", "limits": "There is no silicon channel, gate metal or fixed charge, and the layer was put at the interface by hand. The potentials have no explicit long-range electrostatics. PET-MAD's energies favour large dipoles more than r²SCAN's do, so it probably exaggerates differences between layers. The slab's free faces can set its gap. The melt's height is fixed by an assumed volume for each oxide, which the added thickness mostly repeats.", "note": "This is one small glass. Its step scatters from glass to glass by 0.6 to 1.2 V, depending on the layer, so only the mean of many is a prediction. A state's shares are as the DFT code divides it among the atoms, and another division would give other shares.", "zero_of_the_shifts": "The blank only adds HfO₂ to HfO₂, which should shift nothing, yet its vacuum step lies 0.26 ± 0.05 V from that of the stack with no layer, for an unknown cause. So the zero of these shifts is unsure by about that much, and those from the blank were mostly more negative than the measured ones.", "threshold_shift_of_all_cells_V": {"mean": -0.518, "standard_error": 0.067, "cells": 126, "mean_from_the_stack_with_no_layer": -0.249}, "left_out_of_the_mean_because": "the gap was under 0.2 eV", "r2SCAN": {"vacuum_step_hafnia_less_silica_eV": 0.299, "slab_gap_eV": 0.043, "highest_filled_state_shares": {"O": 0.95, "Si": 0.0, "Hf": 0.04, "Ac": 0.0, "Ce": 0.0}, "lowest_empty_state_shares": {"O": 0.04, "Si": 0.0, "Hf": 0.0, "Ac": 0.0, "Ce": 0.96}, "threshold_shift_V": -1.722, "largest_force_left_eV_per_angstrom": 0.108, "dopants": {"Ac": {"effective_coordination_number": 5.51, "oxygen_bond_angstrom": 2.522, "share_of_its_oxygens_on_Si": 0.64, "share_of_its_oxygens_on_Hf": 0.54}, "Ce": {"effective_coordination_number": 3.64, "oxygen_bond_angstrom": 2.159, "share_of_its_oxygens_on_Si": 0.78, "share_of_its_oxygens_on_Hf": 0.33}}, "Si_O_Si_bridges": 35, "oxygens_on_one_Si": 26, "O_O_bonds": 0}, "structure_from_the_learned_potentials": {"cell_angstrom": [10.5, 10.5, 30.0], "elements": "O O Si O O O O O O Si Si O Si Si Si O O O Si O O O Si O O O Si Si O O Si O O O Si O Si O O Si O O O O O Si O Si O Si Si O O Si Si Si O O O O O Si O O O O Si Si O O O O Hf Hf O Hf O O Hf O Hf O O Hf Hf O Hf O Hf O O O O O O Hf O O O O O Hf O Hf O O Hf Hf O O Hf O O O O O O O O O Hf O O O O Hf O O Hf Hf Hf O O Hf O Hf Hf O O O O O Hf O O O O Ac Ac Ac Ce O Ac O O Ce O O O Ac O O O Ac O", "tags": "100001000111110101000100000111101001000111011101100111001001000100101010111212121111222121222211111122111121212122212122121122121111222222221122111111111111111111111", "positions_angstrom": [[5.235, 4.18, 10.195], [2.27, 1.735, 8.42], [4.449, 5.534, 6.223], [8.019, 7.15, 5.23], [8.524, 3.012, 6.455], [6.55, 4.493, 12.33], [5.318, 6.712, 5.482], [0.569, 9.319, 8.67], [6.514, 10.289, 7.72], [3.201, 0.876, 9.462], [1.885, 9.951, 14.014], [5.911, 8.878, 9.824], [8.654, 6.782, 18.359], [7.949, 0.333, 17.745], [6.81, 8.898, 8.538], [9.131, 7.965, 15.148], [5.598, 1.404, 5.857], [8.388, 9.083, 9.203], [6.651, 0.181, 6.122], [6.735, 7.722, 7.428], [9.37, 0.597, 7.874], [1.468, 2.036, 18.178], [8.494, 4.187, 7.567], [1.124, 5.967, 8.346], [9.398, 8.479, 6.921], [2.342, 7.92, 7.199], [1.857, 1.486, 6.833], [9.296, 6.679, 11.451], [4.656, 1.111, 9.966], [1.725, 5.198, 14.498], [7.349, 1.099, 14.939], [7.057, 4.287, 8.268], [4.373, 4.95, 14.43], [2.818, 5.676, 6.129], [5.484, 4.293, 8.612], [10.234, 1.697, 10.906], [4.62, 2.615, 6.355], [8.17, 0.663, 5.686], [8.886, 5.684, 7.151], [3.718, 7.847, 12.991], [10.354, 7.876, 11.582], [2.722, 9.118, 12.761], [1.88, 10.378, 6.601], [4.735, 2.526, 12.366], [8.89, 5.805, 12.79], [0.239, 4.752, 9.219], [4.791, 5.529, 7.818], [1.178, 2.47, 11.013], [7.053, 2.266, 11.177], [1.972, 9.331, 7.834], [1.638, 6.504, 6.879], [10.0, 7.582, 18.022], [7.297, 1.729, 18.304], [3.081, 5.842, 14.019], [9.27, 1.555, 6.551], [6.573, 7.714, 5.808], [1.291, 9.126, 15.223], [0.367, 1.914, 6.274], [4.869, 4.063, 5.623], [8.159, 2.262, 14.22], [4.868, 2.918, 7.957], [9.285, 6.987, 6.269], [3.149, 9.836, 8.826], [3.172, 6.383, 12.443], [9.59, 3.572, 8.595], [6.321, 9.27, 5.336], [5.813, 3.29, 11.462], [9.541, 9.507, 8.177], [2.204, 1.154, 10.787], [3.066, 2.214, 6.036], [1.27, 3.745, 9.965], [0.346, 6.641, 5.878], [5.174, 4.678, 20.582], [5.508, 2.473, 17.455], [9.651, 3.1, 20.346], [3.149, 0.764, 23.233], [4.61, 0.812, 18.579], [8.399, 9.856, 22.754], [4.746, 0.059, 20.398], [6.648, 7.451, 24.767], [6.733, 6.408, 12.659], [4.536, 8.716, 19.64], [8.843, 5.248, 18.734], [5.268, 5.814, 16.181], [10.149, 6.012, 23.244], [3.145, 4.638, 24.717], [8.402, 3.347, 24.34], [7.972, 7.655, 19.59], [4.9, 8.599, 24.338], [6.95, 3.313, 20.476], [1.4, 7.128, 22.951], [4.898, 1.883, 22.947], [4.899, 7.13, 22.949], [3.147, 9.888, 24.701], [10.079, 0.729, 21.123], [8.266, 1.625, 20.289], [7.024, 10.327, 13.958], [6.728, 5.795, 21.157], [2.081, 3.409, 20.201], [9.055, 0.182, 18.901], [10.147, 7.45, 24.767], [3.149, 6.011, 23.244], [3.084, 0.899, 21.086], [1.415, 5.274, 20.628], [7.794, 7.266, 11.191], [1.774, 7.298, 20.13], [6.648, 6.014, 23.241], [2.676, 3.664, 18.167], [10.153, 2.198, 24.76], [5.99, 1.54, 15.702], [8.399, 8.602, 24.339], [5.13, 6.159, 19.12], [8.404, 4.606, 22.761], [1.403, 1.882, 22.942], [1.394, 9.854, 22.753], [4.495, 3.5, 19.039], [6.651, 9.894, 24.71], [2.342, 8.131, 17.467], [4.904, 9.855, 22.754], [10.154, 4.64, 24.718], [1.257, 1.527, 20.193], [3.149, 2.194, 24.767], [6.136, 4.235, 16.849], [10.08, 5.959, 21.144], [4.895, 4.604, 22.761], [4.898, 3.347, 24.342], [6.605, 0.609, 21.01], [6.65, 4.641, 24.712], [6.138, 7.886, 18.693], [8.446, 4.712, 20.611], [3.146, 6.933, 18.723], [1.452, 10.231, 19.328], [8.398, 7.131, 22.95], [10.151, 0.763, 23.234], [6.649, 2.201, 24.763], [1.399, 8.598, 24.338], [6.649, 0.765, 23.235], [3.152, 7.448, 24.77], [10.148, 9.892, 24.709], [8.4, 1.882, 22.947], [5.172, 7.734, 16.92], [3.374, 5.614, 21.069], [1.402, 3.347, 24.34], [1.399, 4.603, 22.759], [5.246, 8.045, 12.538], [3.487, 7.375, 14.582], [8.336, 0.429, 16.152], [10.39, 8.755, 20.32], [3.173, 2.754, 14.118], [2.635, 10.493, 17.251], [7.362, 8.521, 15.55], [7.476, 6.864, 17.234], [5.951, 10.468, 11.516], [9.846, 5.571, 10.329], [6.931, 9.58, 17.748], [0.336, 9.936, 11.249], [1.598, 5.355, 18.581], [6.525, 6.645, 14.59], [2.944, 0.472, 14.651], [8.982, 3.298, 12.415], [3.479, 5.476, 17.077], [0.692, 0.148, 13.171], [3.591, 2.615, 16.612], [0.733, 7.018, 16.064], [1.305, 3.056, 12.493]]}, "structure_after_r2SCAN": {"cell_angstrom": [10.5, 10.5, 30.0], "elements": "O O Si O O O O O O Si Si O Si Si Si O O O Si O O O Si O O O Si Si O O Si O O O Si O Si O O Si O O O O O Si O Si O Si Si O O Si Si Si O O O O O Si O O O O Si Si O O O O Hf Hf O Hf O O Hf O Hf O O Hf Hf O Hf O Hf O O O O O O Hf O O O O O Hf O Hf O O Hf Hf O O Hf O O O O O O O O O Hf O O O O Hf O O Hf Hf Hf O O Hf O Hf Hf O O O O O Hf O O O O Ac Ac Ac Ce O Ac O O Ce O O O Ac O O O Ac O", "tags": "100001000111110101000100000111101001000111011101100111001001000100101010111212121111222121222211111122111121212122212122121122121111222222221122111111111111111111111", "positions_angstrom": [[5.245, 4.176, 10.189], [2.27, 1.735, 8.42], [4.449, 5.534, 6.223], [8.019, 7.15, 5.23], [8.524, 3.012, 6.455], [6.569, 4.556, 12.305], [5.318, 6.712, 5.482], [0.569, 9.319, 8.67], [6.514, 10.289, 7.72], [3.25, 0.882, 9.442], [2.041, 9.908, 14.03], [5.902, 8.853, 9.812], [8.779, 6.735, 18.388], [8.087, 0.332, 17.806], [6.81, 8.898, 8.538], [9.273, 7.914, 15.138], [5.598, 1.404, 5.857], [8.388, 9.077, 9.185], [6.651, 0.181, 6.122], [6.735, 7.722, 7.428], [9.37, 0.597, 7.874], [1.583, 2.037, 18.24], [8.494, 4.187, 7.567], [1.124, 5.967, 8.346], [9.398, 8.479, 6.921], [2.342, 7.92, 7.199], [1.857, 1.486, 6.833], [9.34, 6.702, 11.456], [4.707, 1.111, 9.917], [1.91, 5.13, 14.524], [7.46, 1.065, 15.007], [7.057, 4.287, 8.268], [4.546, 4.972, 14.488], [2.818, 5.676, 6.129], [5.484, 4.293, 8.612], [10.31, 1.488, 10.903], [4.62, 2.615, 6.355], [8.17, 0.663, 5.686], [8.886, 5.684, 7.151], [3.804, 7.813, 12.972], [10.462, 7.882, 11.53], [2.764, 9.06, 12.704], [1.88, 10.378, 6.601], [4.796, 2.51, 12.356], [8.967, 5.815, 12.777], [0.232, 4.742, 9.231], [4.791, 5.529, 7.818], [1.184, 2.409, 11.032], [7.113, 2.314, 11.18], [1.972, 9.331, 7.834], [1.638, 6.504, 6.879], [10.096, 7.567, 18.035], [7.414, 1.716, 18.355], [3.246, 5.831, 14.062], [9.27, 1.555, 6.551], [6.573, 7.714, 5.808], [1.427, 9.136, 15.248], [0.367, 1.914, 6.274], [4.869, 4.063, 5.623], [8.249, 2.247, 14.287], [4.868, 2.918, 7.957], [9.285, 6.987, 6.269], [3.149, 9.836, 8.826], [3.315, 6.327, 12.457], [9.59, 3.572, 8.595], [6.321, 9.27, 5.336], [5.86, 3.317, 11.47], [9.541, 9.507, 8.177], [2.271, 1.146, 10.784], [3.066, 2.214, 6.036], [1.223, 3.702, 9.993], [0.346, 6.641, 5.878], [5.29, 4.678, 20.63], [5.613, 2.448, 17.524], [9.736, 3.109, 20.415], [3.264, 0.769, 23.29], [4.75, 0.794, 18.658], [8.513, 9.861, 22.811], [4.856, 0.037, 20.473], [6.762, 7.456, 24.824], [6.806, 6.446, 12.715], [4.665, 8.69, 19.705], [8.991, 5.206, 18.778], [5.438, 5.799, 16.287], [10.263, 6.016, 23.301], [3.259, 4.642, 24.775], [8.516, 3.352, 24.398], [8.091, 7.587, 19.625], [5.014, 8.604, 24.395], [7.05, 3.32, 20.528], [1.514, 7.133, 23.009], [5.012, 1.887, 23.004], [5.014, 7.135, 23.006], [3.261, 9.893, 24.758], [10.2, 0.743, 21.187], [8.374, 1.636, 20.347], [7.152, 10.297, 14.008], [6.828, 5.801, 21.215], [2.178, 3.42, 20.246], [9.199, 0.195, 18.956], [10.262, 7.455, 24.824], [3.263, 6.016, 23.301], [3.229, 0.931, 21.158], [1.524, 5.286, 20.676], [7.877, 7.375, 11.26], [1.868, 7.288, 20.192], [6.762, 6.019, 23.298], [2.782, 3.663, 18.224], [10.267, 2.202, 24.818], [6.105, 1.487, 15.778], [8.513, 8.606, 24.396], [5.272, 6.132, 19.128], [8.518, 4.611, 22.818], [1.517, 1.886, 22.999], [1.509, 9.858, 22.811], [4.599, 3.493, 19.086], [6.766, 9.898, 24.767], [2.491, 8.121, 17.539], [5.019, 9.859, 22.812], [10.268, 4.645, 24.775], [1.386, 1.516, 20.257], [3.263, 2.199, 24.824], [6.283, 4.188, 16.902], [10.185, 5.96, 21.206], [5.009, 4.609, 22.819], [5.013, 3.352, 24.399], [6.713, 0.608, 21.067], [6.764, 4.645, 24.769], [6.262, 7.874, 18.743], [8.552, 4.728, 20.664], [3.272, 6.942, 18.815], [1.607, 10.23, 19.426], [8.512, 7.135, 23.007], [10.265, 0.767, 23.291], [6.763, 2.205, 24.82], [1.514, 8.602, 24.396], [6.763, 0.77, 23.292], [3.266, 7.453, 24.827], [10.263, 9.896, 24.766], [8.515, 1.886, 23.004], [5.35, 7.757, 16.941], [3.5, 5.624, 21.107], [1.516, 3.351, 24.397], [1.514, 4.607, 22.816], [5.332, 8.053, 12.557], [3.548, 7.396, 14.571], [8.473, 0.41, 16.207], [10.464, 8.759, 20.41], [3.267, 2.775, 14.192], [2.753, 10.5, 17.302], [7.537, 8.505, 15.641], [7.587, 6.797, 17.272], [6.023, 10.498, 11.558], [9.847, 5.605, 10.302], [7.1, 9.555, 17.818], [0.578, 9.881, 11.287], [1.735, 5.372, 18.621], [6.667, 6.65, 14.633], [3.145, 0.426, 14.552], [9.022, 3.315, 12.48], [3.622, 5.494, 17.114], [0.818, 0.09, 13.161], [3.7, 2.589, 16.668], [0.924, 6.974, 16.132], [1.252, 2.982, 12.509]]}, "run_times": ["melt and quench of 2 cells with the learned potential PET-MAD, 64 runs (165 atoms): 2,107 to 7,137 s each on 4 vCPUs (AMD EPYC, Intel Xeon).", "r²SCAN relaxation, 128 runs (165 atoms): 450 to 18,720 s each on 16 vCPUs (AMD EPYC, Intel Xeon).", "HSE06 single point, 4 runs (165 atoms): 809 to 3,202 s each on 16 vCPUs (AMD EPYC, Intel Xeon)."]}